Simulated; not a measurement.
{"formula": "CsHgAsS3", "space_group": "P2_1/c", "property": "lattice thermal conductivity", "of": {"temperature_K": 600}, "method": {"name": "the phonons' Boltzmann equation with three-phonon, four-phonon and isotope scattering, and wave-like tunnelling between branches, on forces from r²SCAN+rVV10", "program": "The DFT code, phono3py 4.13 and FourPhonon 1.3, with our own scripts for the force constants", "known_error": "In our tests near 300 K, some in PBEsol, crystals that were too anharmonic for this method or had imaginary modes came out at 0.3 to 4 times the measured value."}, "notes": ["Wavevectors q are in the reciprocal axes of the conventional cell.", "The values leave out spin–orbit coupling.", "The remaining notes are on the crystal's structure and ground state.", "The gap in r²SCAN+rVV10 is typically 20 to 30% too narrow, by our tests."], "caution": "Some of these results are doubtful; see the notes after them.", "values": {"conductivity_W_per_m_K": null}, "structure": {"cell": {"a": 10.092, "b": 6.66, "c": 13.971, "beta": 131.58}, "sites": [["Cs", "4e", 0.1157, 0.2128, 0.181], ["Hg", "4e", 0.4843, 0.1523, 0.1371], ["As", "4e", 0.3997, 0.6422, 0.0332], ["S", "4e", 0.2188, 0.1105, 0.4809], ["S", "4e", 0.2558, 0.6972, 0.346], ["S", "4e", 0.3357, 0.6543, 0.6306]], "relaxed_in": "r²SCAN+rVV10", "starting_structure": "a measured one from the Crystallography Open Database"}, "ground_state": {"method": "r²SCAN+rVV10", "program": "dft", "energy_above_hull_meV_per_atom": 0, "magnetic_order": "none"}, "notes_on_the_results": {"notes": ["The conductivity isn't settled, since in displacements as large as thermal motion's at 600 K the cubic forces are 31.5% of the harmonic ones, and we trust force constants of the lattice at rest only up to 30%. The fitted force constants give no imaginary phonon.", "Its phonons' widths are on average 13.0% of their frequencies, where we trust this perturbation theory only up to 8%. Without four-phonon scattering, whose calculated rates are unsure once they are so high, the mean width would be 8.3%. The solution itself came to 0.30 W/(m K), as a mean over directions. That and the figures below may be far off, and count as no values. In our tests, crystals that were too anharmonic mostly came out at 0.4 to 0.9 times their measured conductivities, but CuI at 4 times. The force constants were fitted to the forces in 70 randomly displaced supercells, with Born charges found by perturbation theory with r²SCAN.", "By direction, the solution came to 0.25 W/(m K) along a, 0.36 along b and 0.33 along c, and its principal values are 0.21, 0.33 and 0.36. The lowest lies 4° from the normal to b and c.", "The heat capacity is 1.39 MJ/(m³ K). In displacements as large as classical thermal motion's, the cubic forces are 31% of the harmonic ones. The strongest bonds set that figure, which says little of a loosely held atom. Over all the modes, most of which carry little heat, the phonons' widths are on average 13.0% of their frequencies, and would be 8.3% without four-phonon scattering. Four-phonon collisions make 27% of the scattering of those that carry the heat.", "Half of the heat is carried by phonons below 18 cm⁻¹, and nine tenths below 51, in a spectrum that reaches 390 and whose widest gap runs from 143 to 182. Half is carried by free paths of over 8.2 nm, in modes that hold 0.43% of the heat capacity. Half is carried by phonons that are faster than 1.3 km/s, and half by those that live longer than 5.3 ps. These medians follow whichever modes still carry the heat, so more scattering can raise them.", "By frequency, in steps of 20 cm⁻¹ from zero, the shares of the heat are 56, 31, 5, 2, 0 and 1%, with 4% above 120. By branch, counted from the lowest at each wavevector, the first 6 carry 25, 30, 21, 2, 2 and 1%, and the other 66 together 18%.", "These are the 8 modes with the largest shares of the heat on this mesh of 225 wavevectors, each with its number of equivalent wavevectors, its frequency, speed and lifetime, and their joint share: branch 3 at q = (0, 0, 1/5), ×2, 17 cm⁻¹, 2.6 km/s, 11 ps, 5.4%; branch 3 at q = (0, 1/9, 0), ×2, 16 cm⁻¹, 2.8 km/s, 10 ps, 4.6%; branch 2 at q = (0, 1/9, 1/5), ×4, 13 cm⁻¹, 1.6 km/s, 15 ps, 4.2%; branch 2 at q = (0, 0, 1/5), ×2, 11 cm⁻¹, 1.6 km/s, 21 ps, 3.8%; branch 2 at q = (1/5, 0, −1/5), ×2, 10 cm⁻¹, 1.6 km/s, 19 ps, 3.3%; branch 3 at q = (0, 1/9, 1/5), ×4, 22 cm⁻¹, 2.3 km/s, 5.3 ps, 3.2%; branch 2 at q = (1/5, 1/9, −1/5), ×4, 15 cm⁻¹, 1.7 km/s, 9.1 ps, 3.0%; branch 1 at q = (0, 1/9, 1/5), ×4, 12 cm⁻¹, 1.4 km/s, 13 ps, 2.9%. The modes nearest Γ also stand for the longer waves that the mesh misses, so their shares, and those of the lowest frequencies, depend on the mesh. The four-phonon rates are sampled at random, so the lifetime and share of a mode that is scattered mostly that way can be far off.", "It would be 21% higher without four-phonon scattering, the same with one isotope of each element, and the same by relaxation times, which treat every collision as resisting the flow. Tunnelling between modes gives 51% of it, or 0.15 W/(m K), which is left out of the shares of the heat above. Our own correction for the longest sound waves, which phono3py's mesh samples poorly, gives 10% of the conductivity. In grains of 100 nm, whose walls scatter every phonon, it is 0.28 W/(m K), or 93% as much. That includes 0.15 W/(m K) of tunnelling, which was calculated again with the walls' scattering added to the modes' widths. Of the heat in those grains, tunnelling aside, half is carried below 20 cm⁻¹ and nine tenths below 56, and the lowest three branches carry 73%. With tunnelling, the conductivity within such a grain is 0.24 W/(m K) along a, 0.34 along b and 0.31 along c. Tunnelling isn't calculated again for the mean values without four-phonon scattering and with one isotope of each element, but is held at 0.15 W/(m K).", "By the fitted force constants, the lowest optical mode at Γ is 23 cm⁻¹, with 80% of its kinetic energy on Hg; and the lowest mode of the waves that double the cell, at q = (1/2, 0, 1/2), is 16 cm⁻¹, moving the atoms mostly along b, with 50% of its kinetic energy on Hg, 18% on Cs, 18% on S and 14% on As. Under 40 cm⁻¹ the fit can be off by tens of cm⁻¹, and can hide a weak instability. A mode can be low because its atoms are heavy, so these shares needn't show which atom is held most loosely.", "At 600 K its phonons are strongly damped. Heat then also shifts their frequencies, which is left out, and can change the value by a third or more.", "A separate calculation of its harmonic spectrum, by frozen waves, found no imaginary mode at its own wavevectors."]}, "run_times": {"this_property": ["Drawing of randomly displaced supercells: 2 s on 4 vCPUs (Intel Xeon).", "r²SCAN+rVV10 single point, 74 runs: from 18 s (72 atoms, 4 k-points) to 3.1 min (120 atoms, 2×2×2 k-mesh) on 16 vCPUs (Intel Xeon), summing to 50 min.", "r²SCAN DFPT permittivity and Born charges with their ground state (24 atoms, 24 k-points, further k-points of its own for the field's response): 74 s on 16 vCPUs (Intel Xeon).", "phono3py and FourPhonon, phonon Boltzmann transport with three-phonon scattering and randomly sampled four-phonon processes, after a fit of force constants to given forces (24 atoms, 225 three-phonon q-points): 5.9 min on 16 vCPUs (AMD EPYC).", "Together these used 15 vCPU-hours."]}}